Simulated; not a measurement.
{"material": "amorphous Ti₀.₇Ga₀.₃O₁.₃₅N₀.₃₄ on 4H-SiC", "family": "amorphous insulators on GaN and silicon carbide", "design": {"channel": "4H-SiC", "host": "Ti", "guest": "Ga", "share": 0.3, "nitrogen": 0.2}, "what": "one periodic stack of amorphous Ti₀.₇Ga₀.₃O₁.₃₅N₀.₃₄ and 4H-SiC(0001), with two interfaces", "formula": "Ga12Ti28C120H24N16O62Si120", "method": "Quenched from the melt with the learned potential PET-MAD, and partly relaxed in r²SCAN with the channel's inner planes held. The barriers use this stack's line-up, HSE06 edges for the channel, and dielectric-dependent PBE0 edges for the vibrating glass. The channel is two mirrored halves, whose backs are capped with hydrogen and face each other across a gap.", "check_against_measurements": {"summary": "Barriers for holes were compared with 18 photoemission values from three groups, mostly of simple oxides on GaN. A change of insulator within one group's values was 0.63 eV off, against 1.03 eV for predicting no change, but among the metal oxides alone it was hardly better than predicting no change. Barriers for electrons failed the same check (1.6 eV off, no better than no change), and oxynitrides, the interface's own dipole and the other properties are unchecked.", "properties": {"barrier for holes": {"bar": "missed, with an error in a change of 0.63 eV, where 0.5 was allowed and predicting no change gives 1.03", "least_change_taken_as_resolved": "0.65 eV"}}, "failed": {"barrier for electrons": "an error in a change of 1.63 eV, against a bar of 0.50 and 1.60 for predicting no change"}}, "known_limit": "Against 12 measured cases on GaN and SiC, ten of this method's conduction edges were within about 0.8 eV, as often high as low. MgO's was about 3 eV too low, and that of an oxide of Al and Ti 1.5 eV too high. So a change in the barrier for electrons between insulators was no better than predicting none.", "caveats": ["By our own rule, a cell is partly crystallised if its cations' strongest Bragg peak is over half a perfect crystal's. Glassy ones have 0.15 to 0.4 of it, and some lie between.", "The hybrid's gaps of these glasses can miss those of real films by about 2 eV either way. Silica's is 9.9 eV against a measured 8.9 (Afanas'ev and Stesmans, 2000), and MgO's barriers on GaN are 2.3 eV for holes and 0.1 for electrons, against a measured 1.2 and 2.8 (Supardan and colleagues, 2019)."], "quench_ps": 13.8, "partly_crystallised": false, "strongest_bragg_peak_of_the_cations": 0.225, "barriers_ev": {"electrons": -0.659, "holes": 1.438}, "r2scan_gap_at_one_k_point_ev": 1.329, "largest_force_left_ev_angstrom": 0.1, "structure_from_learned_potential": {"lattice_angstrom": [[9.228, 5.328, 0.0], [-9.228, 5.328, 0.0], [0.0, 0.0, 45.314]], "sites_fractional": [["Si", 0.0024, 0.5036, 0.6061], ["Si", 0.1682, 0.8419, 0.6057], ["Si", 0.0003, 0.0056, 0.6074], ["Si", 0.1673, 0.3369, 0.6052], ["Si", 0.3349, 0.6727, 0.6037], ["Si", 0.3342, 0.171, 0.6028], ["Si", 0.4982, 0.5035, 0.6038], ["Si", 0.664, 0.8334, 0.6044], ["Si", 0.5046, 0.0042, 0.604], ["Si", 0.6634, 0.3386, 0.605], ["Si", 0.8305, 0.6701, 0.6053], ["Si", 0.8365, 0.1718, 0.6041], ["C", 0.1664, 0.6728, 0.5914], ["C", 0.3367, 0.0039, 0.5907], ["C", 0.1653, 0.1688, 0.591], ["C", 0.3327, 0.5035, 0.5905], ["C", 0.5017, 0.8374, 0.59], ["C", 0.4994, 0.338, 0.59], ["C", 0.6654, 0.6689, 0.5903], ["C", 0.8331, 0.0017, 0.592], ["C", 0.6693, 0.1728, 0.591], ["C", 0.8341, 0.5039, 0.5923], ["C", 0.9988, 0.8376, 0.5922], ["C", 0.0013, 0.3369, 0.5906], ["Si", 0.1662, 0.6678, 0.5496], ["Si", 0.3338, 0.0001, 0.5491], ["Si", 0.1657, 0.1668, 0.5494], ["Si", 0.333, 0.5003, 0.5491], ["Si", 0.5003, 0.8339, 0.5488], ["Si", 0.5, 0.3343, 0.5488], ["Si", 0.6664, 0.667, 0.549], ["Si", 0.8337, 0.0001, 0.5497], ["Si", 0.6672, 0.1679, 0.5492], ["Si", 0.8337, 0.5008, 0.5499], ["Si", 0.9997, 0.8342, 0.55], ["Si", 0.0003, 0.3341, 0.5493], ["C", 0.1667, 0.5, 0.5354], ["C", 0.3333, 0.8333, 0.5354], ["C", 0.1667, 1.0, 0.5354], ["C", 0.3333, 0.3333, 0.5354], ["C", 0.5, 0.6667, 0.5354], ["C", 0.5, 0.1667, 0.5354], ["C", 0.6667, 0.5, 0.5354], ["C", 0.8333, 0.8333, 0.5354], ["C", 0.6667, 1.0, 0.5354], ["C", 0.8333, 0.3333, 0.5354], ["C", 0.0, 0.6667, 0.5354], ["C", 0.0, 0.1667, 0.5354], ["Si", 0.1667, 0.5, 0.4936], ["Si", 0.3333, 0.8333, 0.4936], ["Si", 0.1667, 1.0, 0.4936], ["Si", 0.3333, 0.3333, 0.4936], ["Si", 0.5, 0.6667, 0.4936], ["Si", 0.5, 0.1667, 0.4936], ["Si", 0.6667, 0.5, 0.4936], ["Si", 0.8333, 0.8333, 0.4936], ["Si", 0.6667, 1.0, 0.4936], ["Si", 0.8333, 0.3333, 0.4936], ["Si", 0.0, 0.6667, 0.4936], ["Si", 0.0, 0.1667, 0.4936], ["C", 0.1667, 0.6667, 0.4797], ["C", 0.3333, 0.0, 0.4797], ["C", 0.1667, 0.1667, 0.4797], ["C", 0.3333, 0.5, 0.4797], ["C", 0.5, 0.8333, 0.4797], ["C", 0.5, 0.3333, 0.4797], ["C", 0.6667, 0.6667, 0.4797], ["C", 0.8333, 0.0, 0.4797], ["C", 0.6667, 0.1667, 0.4797], ["C", 0.8333, 0.5, 0.4797], ["C", 0.0, 0.8333, 0.4797], ["C", 0.0, 0.3333, 0.4797], ["Si", 0.1667, 0.6667, 0.4381], ["Si", 0.3333, 0.0, 0.4381], ["Si", 0.1667, 0.1667, 0.4381], ["Si", 0.3333, 0.5, 0.4381], ["Si", 0.5, 0.8333, 0.4381], ["Si", 0.5, 0.3333, 0.4381], ["Si", 0.6667, 0.6667, 0.4381], ["Si", 0.8333, 0.0, 0.4381], ["Si", 0.6667, 0.1667, 0.4381], ["Si", 0.8333, 0.5, 0.4381], ["Si", 0.0, 0.8333, 0.4381], ["Si", 0.0, 0.3333, 0.4381], ["C", 1.0, 0.5, 0.4243], ["C", 0.1667, 0.8333, 0.4243], ["C", 0.0, 0.0, 0.4243], ["C", 0.1667, 0.3333, 0.4243], ["C", 0.3333, 0.6667, 0.4243], ["C", 0.3333, 0.1667, 0.4243], ["C", 0.5, 0.5, 0.4243], ["C", 0.6667, 0.8333, 0.4243], ["C", 0.5, 1.0, 0.4243], ["C", 0.6667, 0.3333, 0.4243], ["C", 0.8333, 0.6667, 0.4243], ["C", 0.8333, 0.1667, 0.4243], ["Si", 1.0, 0.5, 0.3825], ["Si", 0.1667, 0.8333, 0.3825], ["Si", 0.0, 0.0, 0.3825], ["Si", 0.1667, 0.3333, 0.3825], ["Si", 0.3333, 0.6667, 0.3825], ["Si", 0.3333, 0.1667, 0.3825], ["Si", 0.5, 0.5, 0.3825], ["Si", 0.6667, 0.8333, 0.3825], ["Si", 0.5, 1.0, 0.3825], ["Si", 0.6667, 0.3333, 0.3825], ["Si", 0.8333, 0.6667, 0.3825], ["Si", 0.8333, 0.1667, 0.3825], ["C", 0.1667, 0.6667, 0.3686], ["C", 0.3333, 0.0, 0.3686], ["C", 0.1667, 0.1667, 0.3686], ["C", 0.3333, 0.5, 0.3686], ["C", 0.5, 0.8333, 0.3686], ["C", 0.5, 0.3333, 0.3686], ["C", 0.6667, 0.6667, 0.3686], ["C", 0.8333, 0.0, 0.3686], ["C", 0.6667, 0.1667, 0.3686], ["C", 0.8333, 0.5, 0.3686], ["C", 0.0, 0.8333, 0.3686], ["C", 0.0, 0.3333, 0.3686], ["H", 0.1667, 0.6667, 0.345], ["H", 0.3333, 0.0, 0.345], ["H", 0.1667, 0.1667, 0.345], ["H", 0.3333, 0.5, 0.345], ["H", 0.5, 0.8333, 0.345], ["H", 0.5, 0.3333, 0.345], ["H", 0.6667, 0.6667, 0.345], ["H", 0.8333, 0.0, 0.345], ["H", 0.6667, 0.1667, 0.345], ["H", 0.8333, 0.5, 0.345], ["H", 0.0, 0.8333, 0.345], ["H", 0.0, 0.3333, 0.345], ["Si", 0.9934, 0.4954, 0.9985], ["Si", 0.1594, 0.8326, 0.9997], ["Si", 0.9982, 0.008, 0.9979], ["Si", 0.1627, 0.3372, 0.0017], ["Si", 0.33, 0.6695, 0.0016], ["Si", 0.3317, 0.1676, 0.9995], ["Si", 0.4959, 0.5041, 0.0003], ["Si", 0.6688, 0.8398, 0.9984], ["Si", 0.4972, 0.0037, 0.0], ["Si", 0.6637, 0.3354, 0.9998], ["Si", 0.8289, 0.6675, 0.998], ["Si", 0.828, 0.1668, 0.0013], ["C", 0.1604, 0.6651, 0.0135], ["C", 0.3286, 0.0003, 0.0141], ["C", 0.1663, 0.1698, 0.0132], ["C", 0.3307, 0.5034, 0.0149], ["C", 0.4997, 0.8365, 0.0132], ["C", 0.4969, 0.3361, 0.0133], ["C", 0.6642, 0.6698, 0.0129], ["C", 0.8324, 0.0021, 0.0143], ["C", 0.6623, 0.169, 0.0144], ["C", 0.8309, 0.502, 0.0131], ["C", 0.9949, 0.8368, 0.0121], ["C", 0.9957, 0.3335, 0.0147], ["Si", 0.165, 0.666, 0.0553], ["Si", 0.3325, 0.0001, 0.0554], ["Si", 0.1664, 0.1666, 0.0553], ["Si", 0.3332, 0.5007, 0.0561], ["Si", 0.5006, 0.8342, 0.0553], ["Si", 0.4996, 0.3337, 0.0553], ["Si", 0.6666, 0.6676, 0.0549], ["Si", 0.8334, 0.9999, 0.0555], ["Si", 0.6658, 0.1671, 0.0557], ["Si", 0.8332, 0.5005, 0.055], ["Si", 0.9988, 0.834, 0.0546], ["Si", 0.9992, 0.3336, 0.0558], ["C", 0.1667, 0.5, 0.0693], ["C", 0.3333, 0.8333, 0.0693], ["C", 0.1667, 1.0, 0.0693], ["C", 0.3333, 0.3333, 0.0693], ["C", 0.5, 0.6667, 0.0693], ["C", 0.5, 0.1667, 0.0693], ["C", 0.6667, 0.5, 0.0693], ["C", 0.8333, 0.8333, 0.0693], ["C", 0.6667, 1.0, 0.0693], ["C", 0.8333, 0.3333, 0.0693], ["C", 0.0, 0.6667, 0.0693], ["C", 0.0, 0.1667, 0.0693], ["Si", 0.1667, 0.5, 0.1111], ["Si", 0.3333, 0.8333, 0.1111], ["Si", 0.1667, 1.0, 0.1111], ["Si", 0.3333, 0.3333, 0.1111], ["Si", 0.5, 0.6667, 0.1111], ["Si", 0.5, 0.1667, 0.1111], ["Si", 0.6667, 0.5, 0.1111], ["Si", 0.8333, 0.8333, 0.1111], ["Si", 0.6667, 1.0, 0.1111], ["Si", 0.8333, 0.3333, 0.1111], ["Si", 0.0, 0.6667, 0.1111], ["Si", 0.0, 0.1667, 0.1111], ["C", 0.1667, 0.6667, 0.125], ["C", 0.3333, 0.0, 0.125], ["C", 0.1667, 0.1667, 0.125], ["C", 0.3333, 0.5, 0.125], ["C", 0.5, 0.8333, 0.125], ["C", 0.5, 0.3333, 0.125], ["C", 0.6667, 0.6667, 0.125], ["C", 0.8333, 0.0, 0.125], ["C", 0.6667, 0.1667, 0.125], ["C", 0.8333, 0.5, 0.125], ["C", 0.0, 0.8333, 0.125], ["C", 0.0, 0.3333, 0.125], ["Si", 0.1667, 0.6667, 0.1667], ["Si", 0.3333, 0.0, 0.1667], ["Si", 0.1667, 0.1667, 0.1667], ["Si", 0.3333, 0.5, 0.1667], ["Si", 0.5, 0.8333, 0.1667], ["Si", 0.5, 0.3333, 0.1667], ["Si", 0.6667, 0.6667, 0.1667], ["Si", 0.8333, 0.0, 0.1667], ["Si", 0.6667, 0.1667, 0.1667], ["Si", 0.8333, 0.5, 0.1667], ["Si", 0.0, 0.8333, 0.1667], ["Si", 0.0, 0.3333, 0.1667], ["C", 1.0, 0.5, 0.1805], ["C", 0.1667, 0.8333, 0.1805], ["C", 0.0, 0.0, 0.1805], ["C", 0.1667, 0.3333, 0.1805], ["C", 0.3333, 0.6667, 0.1805], ["C", 0.3333, 0.1667, 0.1805], ["C", 0.5, 0.5, 0.1805], ["C", 0.6667, 0.8333, 0.1805], ["C", 0.5, 1.0, 0.1805], ["C", 0.6667, 0.3333, 0.1805], ["C", 0.8333, 0.6667, 0.1805], ["C", 0.8333, 0.1667, 0.1805], ["Si", 1.0, 0.5, 0.2223], ["Si", 0.1667, 0.8333, 0.2223], ["Si", 0.0, 0.0, 0.2223], ["Si", 0.1667, 0.3333, 0.2223], ["Si", 0.3333, 0.6667, 0.2223], ["Si", 0.3333, 0.1667, 0.2223], ["Si", 0.5, 0.5, 0.2223], ["Si", 0.6667, 0.8333, 0.2223], ["Si", 0.5, 1.0, 0.2223], ["Si", 0.6667, 0.3333, 0.2223], ["Si", 0.8333, 0.6667, 0.2223], ["Si", 0.8333, 0.1667, 0.2223], ["C", 0.1667, 0.6667, 0.2362], ["C", 0.3333, 0.0, 0.2362], ["C", 0.1667, 0.1667, 0.2362], ["C", 0.3333, 0.5, 0.2362], ["C", 0.5, 0.8333, 0.2362], ["C", 0.5, 0.3333, 0.2362], ["C", 0.6667, 0.6667, 0.2362], ["C", 0.8333, 0.0, 0.2362], ["C", 0.6667, 0.1667, 0.2362], ["C", 0.8333, 0.5, 0.2362], ["C", 0.0, 0.8333, 0.2362], ["C", 0.0, 0.3333, 0.2362], ["H", 0.1667, 0.6667, 0.2598], ["H", 0.3333, 0.0, 0.2598], ["H", 0.1667, 0.1667, 0.2598], ["H", 0.3333, 0.5, 0.2598], ["H", 0.5, 0.8333, 0.2598], ["H", 0.5, 0.3333, 0.2598], ["H", 0.6667, 0.6667, 0.2598], ["H", 0.8333, 0.0, 0.2598], ["H", 0.6667, 0.1667, 0.2598], ["H", 0.8333, 0.5, 0.2598], ["H", 0.0, 0.8333, 0.2598], ["H", 0.0, 0.3333, 0.2598], ["Ti", 0.5194, 0.1682, 0.9398], ["Ti", 0.9862, 0.1509, 0.7411], ["O", 0.6922, 0.8637, 0.9624], ["Ti", 0.1751, 0.0235, 0.6635], ["O", 0.5232, 0.7191, 0.6924], ["O", 0.565, 0.4911, 0.8073], ["N", 0.0541, 0.2897, 0.7808], ["N", 0.817, 0.1633, 0.9641], ["Ti", 0.2072, 0.687, 0.7165], ["Ti", 0.6696, 0.121, 0.7174], ["O", 0.1487, 0.1044, 0.7467], ["O", 0.3383, 0.8212, 0.6916], ["O", 0.3029, 0.864, 0.9086], ["N", 0.7239, 0.01, 0.6928], ["O", 0.2038, 0.9457, 0.8512], ["O", 0.5993, 0.6634, 0.7414], ["Ga", 0.3215, 0.8357, 0.9486], ["O", 0.0154, 0.5014, 0.6416], ["O", 0.5622, 0.9461, 0.7407], ["O", 0.2333, 0.1747, 0.8115], ["Ga", 0.8988, 0.4497, 0.7199], ["O", 0.9975, 0.1859, 0.8467], ["N", 0.753, 0.4533, 0.8556], ["Ti", 0.1338, 0.2683, 0.8182], ["Ti", 0.855, 0.3139, 0.9363], ["O", 0.4927, 0.2611, 0.9013], ["O", 0.264, 0.468, 0.8137], ["O", 0.9159, 0.7589, 0.8858], ["O", 0.6579, 0.1656, 0.9147], ["N", 0.1048, 0.6643, 0.8756], ["Ti", 0.3665, 0.7806, 0.8166], ["O", 0.1123, 0.9376, 0.7], ["Ti", 0.2815, 0.7043, 0.8865], ["O", 0.3348, 0.1761, 0.6389], ["Ti", 0.602, 0.1259, 0.8237], ["Ga", 0.8595, 0.1218, 0.876], ["O", 0.3217, 0.5917, 0.9105], ["N", 0.2138, 0.8264, 0.7454], ["O", 0.0341, 0.6122, 0.7001], ["N", 0.3382, 0.6801, 0.6413], ["O", 0.1789, 0.6594, 0.8005], ["Ga", 0.4867, 0.3393, 0.6633], ["O", 0.3371, 0.216, 0.6903], ["O", 0.4823, 0.722, 0.8035], ["O", 0.3153, 0.6211, 0.7478], ["O", 0.818, 0.3004, 0.6926], ["Ti", 0.3354, 0.2137, 0.7303], ["N", 0.6544, 0.3303, 0.9613], ["Ga", 0.1781, 0.5078, 0.6581], ["O", 0.8348, 0.211, 0.7436], ["Ti", 0.7274, 0.6113, 0.726], ["O", 0.8183, 0.6596, 0.9622], ["O", 0.1691, 0.3462, 0.641], ["O", 0.8054, 0.6713, 0.6413], ["O", 0.1582, 0.8233, 0.964], ["Ti", 0.251, 0.0147, 0.8145], ["O", 0.3273, 0.6703, 0.9646], ["O", 0.927, 0.2167, 0.9119], ["Ti", 0.134, 0.8707, 0.8875], ["Ti", 0.6976, 0.4305, 0.8174], ["Ti", 0.3203, 0.4923, 0.9438], ["O", 0.9763, 0.4674, 0.9626], ["O", 0.7868, 0.94, 0.8974], ["Ti", 0.6568, 0.28, 0.8809], ["O", 0.3352, 0.1665, 0.9625], ["O", 0.4399, 0.1413, 0.7467], ["O", 0.9191, 0.726, 0.7471], ["N", 0.0021, 0.0381, 0.9598], ["N", 0.4188, 0.9725, 0.8019], ["N", 0.011, 0.0224, 0.6461], ["O", 0.5263, 0.0037, 0.6404], ["O", 0.8518, 0.9621, 0.7437], ["O", 0.5033, 0.5025, 0.6405], ["O", 0.5256, 0.2217, 0.8399], ["Ti", 0.6851, 0.2032, 0.6615], ["O", 0.2881, 0.3307, 0.92], ["Ga", 0.8866, 0.3185, 0.7781], ["O", 0.1692, 0.3567, 0.9657], ["O", 0.786, 0.7723, 0.6981], ["Ga", 0.721, 0.5084, 0.9374], ["Ga", 0.9087, 0.0909, 0.6701], ["O", 0.7077, 0.1394, 0.8589], ["Ti", 0.4868, 0.5719, 0.8288], ["N", 0.4825, 0.005, 0.9623], ["Ga", 0.4059, 0.9599, 0.7588], ["Ti", 0.086, 0.9005, 0.7387], ["Ti", 0.7366, 0.7485, 0.887], ["Ga", 0.1797, 0.1425, 0.9385], ["O", 0.8696, 0.5854, 0.8019], ["N", 0.6413, 0.3275, 0.6428], ["N", 0.8097, 0.4391, 0.9102], ["Ti", 0.4038, 0.559, 0.7204], ["O", 0.0222, 0.1905, 0.7032], ["O", 0.1578, 0.0218, 0.9077], ["N", 0.0134, 0.5061, 0.7578], ["O", 0.1098, 0.8869, 0.7909], ["O", 0.6481, 0.8165, 0.641], ["Ti", 0.8364, 0.0267, 0.9416], ["Ga", 0.4445, 0.403, 0.8942], ["Ti", 0.6691, 0.6742, 0.6652], ["O", 0.4051, 0.7815, 0.855], ["O", 0.549, 0.1351, 0.6911], ["Ti", 0.1841, 0.5085, 0.7779], ["O", 0.6489, 0.7085, 0.8529], ["N", 0.7267, 0.2745, 0.8002], ["Ti", 0.6799, 0.8632, 0.7214], ["O", 0.1748, 0.8789, 0.6412], ["O", 0.4803, 0.511, 0.964], ["O", 0.834, 0.1711, 0.6408], ["O", 0.2391, 0.523, 0.6973], ["O", 0.5904, 0.5084, 0.6915], ["Ga", 0.9087, 0.57, 0.8795], ["O", 0.6199, 0.5718, 0.9092], ["Ti", 0.4681, 0.8281, 0.6646], ["O", 0.7344, 0.4504, 0.7332], ["O", 0.3701, 0.3943, 0.7387], ["O", 0.4001, 0.4446, 0.859], ["Ti", 0.0225, 0.677, 0.7793]]}, "structure_after_r2scan": {"lattice_angstrom": [[9.228, 5.328, 0.0], [-9.228, 5.328, 0.0], [0.0, 0.0, 45.314]], "sites_fractional": [["Si", 0.0024, 0.4991, 0.6061], ["Si", 0.1682, 0.8368, 0.6051], ["Si", 0.0009, 0.0007, 0.607], ["Si", 0.1669, 0.333, 0.6052], ["Si", 0.3349, 0.6684, 0.604], ["Si", 0.3327, 0.1665, 0.6027], ["Si", 0.4985, 0.4988, 0.6033], ["Si", 0.6646, 0.8279, 0.6044], ["Si", 0.5046, 0.9995, 0.6043], ["Si", 0.663, 0.3338, 0.6056], ["Si", 0.8303, 0.6654, 0.6051], ["Si", 0.8371, 0.1669, 0.6043], ["C", 0.1666, 0.6686, 0.5915], ["C", 0.337, 0.0004, 0.5909], ["C", 0.165, 0.1655, 0.5909], ["C", 0.3329, 0.4999, 0.5906], ["C", 0.502, 0.8335, 0.5903], ["C", 0.4991, 0.333, 0.5901], ["C", 0.6657, 0.6648, 0.59], ["C", 0.8331, 0.9975, 0.5921], ["C", 0.6695, 0.1687, 0.5915], ["C", 0.8337, 0.4994, 0.5926], ["C", 0.999, 0.8332, 0.5921], ["C", 0.0007, 0.3327, 0.5907], ["Si", 0.1663, 0.667, 0.5496], ["Si", 0.3341, 0.9996, 0.5492], ["Si", 0.1656, 0.1663, 0.5493], ["Si", 0.333, 0.4998, 0.5491], ["Si", 0.5003, 0.8332, 0.5489], ["Si", 0.5, 0.3334, 0.5488], ["Si", 0.6664, 0.6664, 0.5488], ["Si", 0.8337, 0.9993, 0.5496], ["Si", 0.6674, 0.1675, 0.5494], ["Si", 0.8335, 0.4997, 0.55], ["Si", 0.9996, 0.8334, 0.5498], ["Si", 0.0001, 0.3332, 0.5493], ["C", 0.1667, 0.5, 0.5354], ["C", 0.3333, 0.8333, 0.5354], ["C", 0.1667, 1.0, 0.5354], ["C", 0.3333, 0.3333, 0.5354], ["C", 0.5, 0.6667, 0.5354], ["C", 0.5, 0.1667, 0.5354], ["C", 0.6667, 0.5, 0.5354], ["C", 0.8333, 0.8333, 0.5354], ["C", 0.6667, 1.0, 0.5354], ["C", 0.8333, 0.3333, 0.5354], ["C", 0.0, 0.6667, 0.5354], ["C", 0.0, 0.1667, 0.5354], ["Si", 0.1667, 0.5, 0.4936], ["Si", 0.3333, 0.8333, 0.4936], ["Si", 0.1667, 1.0, 0.4936], ["Si", 0.3333, 0.3333, 0.4936], ["Si", 0.5, 0.6667, 0.4936], ["Si", 0.5, 0.1667, 0.4936], ["Si", 0.6667, 0.5, 0.4936], ["Si", 0.8333, 0.8333, 0.4936], ["Si", 0.6667, 1.0, 0.4936], ["Si", 0.8333, 0.3333, 0.4936], ["Si", 0.0, 0.6667, 0.4936], ["Si", 0.0, 0.1667, 0.4936], ["C", 0.1667, 0.6667, 0.4797], ["C", 0.3333, 0.0, 0.4797], ["C", 0.1667, 0.1667, 0.4797], ["C", 0.3333, 0.5, 0.4797], ["C", 0.5, 0.8333, 0.4797], ["C", 0.5, 0.3333, 0.4797], ["C", 0.6667, 0.6667, 0.4797], ["C", 0.8333, 0.0, 0.4797], ["C", 0.6667, 0.1667, 0.4797], ["C", 0.8333, 0.5, 0.4797], ["C", 0.0, 0.8333, 0.4797], ["C", 0.0, 0.3333, 0.4797], ["Si", 0.1667, 0.6667, 0.4381], ["Si", 0.3333, 0.0, 0.4381], ["Si", 0.1667, 0.1667, 0.4381], ["Si", 0.3333, 0.5, 0.4381], ["Si", 0.5, 0.8333, 0.4381], ["Si", 0.5, 0.3333, 0.4381], ["Si", 0.6667, 0.6667, 0.4381], ["Si", 0.8333, 0.0, 0.4381], ["Si", 0.6667, 0.1667, 0.4381], ["Si", 0.8333, 0.5, 0.4381], ["Si", 0.0, 0.8333, 0.4381], ["Si", 0.0, 0.3333, 0.4381], ["C", 1.0, 0.5, 0.4243], ["C", 0.1667, 0.8333, 0.4243], ["C", 0.0, 0.0, 0.4243], ["C", 0.1667, 0.3333, 0.4243], ["C", 0.3333, 0.6667, 0.4243], ["C", 0.3333, 0.1667, 0.4243], ["C", 0.5, 0.5, 0.4243], ["C", 0.6667, 0.8333, 0.4243], ["C", 0.5, 1.0, 0.4243], ["C", 0.6667, 0.3333, 0.4243], ["C", 0.8333, 0.6667, 0.4243], ["C", 0.8333, 0.1667, 0.4243], ["Si", 1.0, 0.5, 0.3825], ["Si", 0.1667, 0.8333, 0.3825], ["Si", 0.0, 0.0, 0.3825], ["Si", 0.1667, 0.3333, 0.3825], ["Si", 0.3333, 0.6667, 0.3825], ["Si", 0.3333, 0.1667, 0.3825], ["Si", 0.5, 0.5, 0.3825], ["Si", 0.6667, 0.8333, 0.3825], ["Si", 0.5, 1.0, 0.3825], ["Si", 0.6667, 0.3333, 0.3825], ["Si", 0.8333, 0.6667, 0.3825], ["Si", 0.8333, 0.1667, 0.3825], ["C", 0.1667, 0.6667, 0.3686], ["C", 0.3333, 0.0, 0.3686], ["C", 0.1667, 0.1667, 0.3686], ["C", 0.3333, 0.5, 0.3686], ["C", 0.5, 0.8333, 0.3686], ["C", 0.5, 0.3333, 0.3686], ["C", 0.6667, 0.6667, 0.3686], ["C", 0.8333, 0.0, 0.3686], ["C", 0.6667, 0.1667, 0.3686], ["C", 0.8333, 0.5, 0.3686], ["C", 0.0, 0.8333, 0.3686], ["C", 0.0, 0.3333, 0.3686], ["H", 0.1667, 0.6667, 0.345], ["H", 0.3333, 0.0, 0.345], ["H", 0.1667, 0.1667, 0.345], ["H", 0.3333, 0.5, 0.345], ["H", 0.5, 0.8333, 0.345], ["H", 0.5, 0.3333, 0.345], ["H", 0.6667, 0.6667, 0.345], ["H", 0.8333, 0.0, 0.345], ["H", 0.6667, 0.1667, 0.345], ["H", 0.8333, 0.5, 0.345], ["H", 0.0, 0.8333, 0.345], ["H", 0.0, 0.3333, 0.345], ["Si", 0.996, 0.4932, 0.9988], ["Si", 0.1628, 0.8306, 0.9996], ["Si", 0.0015, 0.0047, 0.9983], ["Si", 0.165, 0.3346, 0.0016], ["Si", 0.3321, 0.6662, 0.0014], ["Si", 0.3347, 0.1654, 0.9999], ["Si", 0.4985, 0.5015, 0.0006], ["Si", 0.6711, 0.8367, 0.9987], ["Si", 0.4998, 0.0015, 0.0006], ["Si", 0.6661, 0.3333, 0.0003], ["Si", 0.8319, 0.6649, 0.9982], ["Si", 0.831, 0.1644, 0.0015], ["C", 0.1631, 0.6632, 0.0134], ["C", 0.3309, 0.9984, 0.0142], ["C", 0.1689, 0.168, 0.0132], ["C", 0.3327, 0.5009, 0.0148], ["C", 0.5016, 0.8338, 0.0132], ["C", 0.4993, 0.3341, 0.0135], ["C", 0.6668, 0.6676, 0.0129], ["C", 0.8347, 0.9997, 0.0144], ["C", 0.6652, 0.1673, 0.0145], ["C", 0.8334, 0.5001, 0.0132], ["C", 0.9977, 0.8341, 0.0121], ["C", 0.9984, 0.3316, 0.0147], ["Si", 0.1653, 0.6655, 0.0553], ["Si", 0.3327, 0.9997, 0.0555], ["Si", 0.1668, 0.1663, 0.0553], ["Si", 0.3333, 0.5004, 0.0561], ["Si", 0.5007, 0.8335, 0.0553], ["Si", 0.4999, 0.3334, 0.0554], ["Si", 0.667, 0.6671, 0.055], ["Si", 0.8338, 0.9995, 0.0556], ["Si", 0.6663, 0.1668, 0.0558], ["Si", 0.8335, 0.5001, 0.0551], ["Si", 0.9992, 0.8335, 0.0547], ["Si", 0.9996, 0.3331, 0.0558], ["C", 0.1667, 0.5, 0.0693], ["C", 0.3333, 0.8333, 0.0693], ["C", 0.1667, 1.0, 0.0693], ["C", 0.3333, 0.3333, 0.0693], ["C", 0.5, 0.6667, 0.0693], ["C", 0.5, 0.1667, 0.0693], ["C", 0.6667, 0.5, 0.0693], ["C", 0.8333, 0.8333, 0.0693], ["C", 0.6667, 1.0, 0.0693], ["C", 0.8333, 0.3333, 0.0693], ["C", 0.0, 0.6667, 0.0693], ["C", 0.0, 0.1667, 0.0693], ["Si", 0.1667, 0.5, 0.1111], ["Si", 0.3333, 0.8333, 0.1111], ["Si", 0.1667, 1.0, 0.1111], ["Si", 0.3333, 0.3333, 0.1111], ["Si", 0.5, 0.6667, 0.1111], ["Si", 0.5, 0.1667, 0.1111], ["Si", 0.6667, 0.5, 0.1111], ["Si", 0.8333, 0.8333, 0.1111], ["Si", 0.6667, 1.0, 0.1111], ["Si", 0.8333, 0.3333, 0.1111], ["Si", 0.0, 0.6667, 0.1111], ["Si", 0.0, 0.1667, 0.1111], ["C", 0.1667, 0.6667, 0.125], ["C", 0.3333, 0.0, 0.125], ["C", 0.1667, 0.1667, 0.125], ["C", 0.3333, 0.5, 0.125], ["C", 0.5, 0.8333, 0.125], ["C", 0.5, 0.3333, 0.125], ["C", 0.6667, 0.6667, 0.125], ["C", 0.8333, 0.0, 0.125], ["C", 0.6667, 0.1667, 0.125], ["C", 0.8333, 0.5, 0.125], ["C", 0.0, 0.8333, 0.125], ["C", 0.0, 0.3333, 0.125], ["Si", 0.1667, 0.6667, 0.1667], ["Si", 0.3333, 0.0, 0.1667], ["Si", 0.1667, 0.1667, 0.1667], ["Si", 0.3333, 0.5, 0.1667], ["Si", 0.5, 0.8333, 0.1667], ["Si", 0.5, 0.3333, 0.1667], ["Si", 0.6667, 0.6667, 0.1667], ["Si", 0.8333, 0.0, 0.1667], ["Si", 0.6667, 0.1667, 0.1667], ["Si", 0.8333, 0.5, 0.1667], ["Si", 0.0, 0.8333, 0.1667], ["Si", 0.0, 0.3333, 0.1667], ["C", 1.0, 0.5, 0.1805], ["C", 0.1667, 0.8333, 0.1805], ["C", 0.0, 0.0, 0.1805], ["C", 0.1667, 0.3333, 0.1805], ["C", 0.3333, 0.6667, 0.1805], ["C", 0.3333, 0.1667, 0.1805], ["C", 0.5, 0.5, 0.1805], ["C", 0.6667, 0.8333, 0.1805], ["C", 0.5, 1.0, 0.1805], ["C", 0.6667, 0.3333, 0.1805], ["C", 0.8333, 0.6667, 0.1805], ["C", 0.8333, 0.1667, 0.1805], ["Si", 1.0, 0.5, 0.2223], ["Si", 0.1667, 0.8333, 0.2223], ["Si", 0.0, 0.0, 0.2223], ["Si", 0.1667, 0.3333, 0.2223], ["Si", 0.3333, 0.6667, 0.2223], ["Si", 0.3333, 0.1667, 0.2223], ["Si", 0.5, 0.5, 0.2223], ["Si", 0.6667, 0.8333, 0.2223], ["Si", 0.5, 1.0, 0.2223], ["Si", 0.6667, 0.3333, 0.2223], ["Si", 0.8333, 0.6667, 0.2223], ["Si", 0.8333, 0.1667, 0.2223], ["C", 0.1667, 0.6667, 0.2362], ["C", 0.3333, 0.0, 0.2362], ["C", 0.1667, 0.1667, 0.2362], ["C", 0.3333, 0.5, 0.2362], ["C", 0.5, 0.8333, 0.2362], ["C", 0.5, 0.3333, 0.2362], ["C", 0.6667, 0.6667, 0.2362], ["C", 0.8333, 0.0, 0.2362], ["C", 0.6667, 0.1667, 0.2362], ["C", 0.8333, 0.5, 0.2362], ["C", 0.0, 0.8333, 0.2362], ["C", 0.0, 0.3333, 0.2362], ["H", 0.1667, 0.6667, 0.2598], ["H", 0.3333, 0.0, 0.2598], ["H", 0.1667, 0.1667, 0.2598], ["H", 0.3333, 0.5, 0.2598], ["H", 0.5, 0.8333, 0.2598], ["H", 0.5, 0.3333, 0.2598], ["H", 0.6667, 0.6667, 0.2598], ["H", 0.8333, 0.0, 0.2598], ["H", 0.6667, 0.1667, 0.2598], ["H", 0.8333, 0.5, 0.2598], ["H", 0.0, 0.8333, 0.2598], ["H", 0.0, 0.3333, 0.2598], ["Ti", 0.5272, 0.1655, 0.9406], ["Ti", 0.9934, 0.1172, 0.7415], ["O", 0.6965, 0.858, 0.9626], ["Ti", 0.1723, 0.0072, 0.6636], ["O", 0.5379, 0.7094, 0.6919], ["O", 0.5897, 0.47, 0.8068], ["N", 0.07, 0.2591, 0.7803], ["N", 0.8235, 0.1564, 0.9641], ["Ti", 0.2344, 0.6696, 0.7179], ["Ti", 0.6892, 0.1067, 0.717], ["O", 0.1576, 0.0678, 0.7472], ["O", 0.3626, 0.8118, 0.6942], ["O", 0.3197, 0.8578, 0.9091], ["N", 0.7324, 0.989, 0.693], ["O", 0.2323, 0.9411, 0.8542], ["O", 0.6048, 0.6431, 0.7413], ["Ga", 0.3296, 0.8324, 0.9494], ["O", 0.0156, 0.495, 0.6417], ["O", 0.5766, 0.9281, 0.7414], ["O", 0.2503, 0.1487, 0.8104], ["Ga", 0.9187, 0.4369, 0.719], ["O", 0.0214, 0.1738, 0.847], ["N", 0.7734, 0.4342, 0.8555], ["Ti", 0.1554, 0.2467, 0.8175], ["Ti", 0.8676, 0.3063, 0.9367], ["O", 0.5038, 0.2503, 0.9009], ["O", 0.2897, 0.4433, 0.8107], ["O", 0.9315, 0.745, 0.886], ["O", 0.67, 0.1597, 0.916], ["N", 0.1227, 0.6518, 0.8769], ["Ti", 0.3845, 0.7558, 0.8161], ["O", 0.1058, 0.902, 0.6985], ["Ti", 0.3026, 0.7004, 0.8869], ["O", 0.3287, 0.1677, 0.639], ["Ti", 0.6196, 0.1012, 0.8251], ["Ga", 0.8832, 0.1129, 0.8763], ["O", 0.3426, 0.5838, 0.9094], ["N", 0.2283, 0.8073, 0.746], ["O", 0.0648, 0.5913, 0.6992], ["N", 0.3395, 0.6743, 0.6418], ["O", 0.1979, 0.6258, 0.7996], ["Ga", 0.4749, 0.3192, 0.6633], ["O", 0.3339, 0.1799, 0.6916], ["O", 0.5092, 0.7059, 0.8045], ["O", 0.3305, 0.5982, 0.7466], ["O", 0.8323, 0.2791, 0.6933], ["Ti", 0.3443, 0.1902, 0.7317], ["N", 0.6597, 0.3268, 0.9617], ["Ga", 0.1783, 0.5022, 0.6585], ["O", 0.8461, 0.1777, 0.7447], ["Ti", 0.7547, 0.6106, 0.7298], ["O", 0.8262, 0.6568, 0.9623], ["O", 0.1676, 0.3397, 0.641], ["O", 0.8031, 0.6611, 0.641], ["O", 0.1662, 0.823, 0.9638], ["Ti", 0.2716, 0.992, 0.8166], ["O", 0.3306, 0.6644, 0.9642], ["O", 0.9398, 0.2081, 0.9124], ["Ti", 0.1492, 0.8598, 0.8892], ["Ti", 0.7136, 0.4004, 0.8178], ["Ti", 0.3267, 0.4852, 0.944], ["O", 0.9804, 0.4636, 0.9628], ["O", 0.8065, 0.9305, 0.8979], ["Ti", 0.6694, 0.2652, 0.8819], ["O", 0.3424, 0.1634, 0.9629], ["O", 0.4555, 0.1255, 0.7483], ["O", 0.9332, 0.705, 0.7506], ["N", 0.0074, 0.0312, 0.9599], ["N", 0.4358, 0.9497, 0.8025], ["N", 0.0124, 0.0114, 0.6459], ["O", 0.5288, 0.9966, 0.6408], ["O", 0.8579, 0.926, 0.7422], ["O", 0.5047, 0.4936, 0.6399], ["O", 0.5452, 0.2021, 0.8398], ["Ti", 0.6863, 0.1947, 0.6615], ["O", 0.2966, 0.3216, 0.92], ["Ga", 0.906, 0.2946, 0.7781], ["O", 0.1723, 0.3512, 0.9653], ["O", 0.7888, 0.7278, 0.6976], ["Ga", 0.7375, 0.5036, 0.9379], ["Ga", 0.9138, 0.0809, 0.6701], ["O", 0.7269, 0.1243, 0.8604], ["Ti", 0.5121, 0.5524, 0.8281], ["N", 0.4896, 0.0029, 0.9627], ["Ga", 0.4204, 0.9438, 0.7598], ["Ti", 0.0973, 0.8728, 0.7368], ["Ti", 0.7533, 0.7373, 0.8873], ["Ga", 0.1856, 0.1344, 0.9389], ["O", 0.8895, 0.5501, 0.802], ["N", 0.6379, 0.3178, 0.6438], ["N", 0.8192, 0.4295, 0.9103], ["Ti", 0.421, 0.5223, 0.7162], ["O", 0.0321, 0.1626, 0.704], ["O", 0.1676, 0.0093, 0.9091], ["N", 0.0268, 0.4787, 0.757], ["O", 0.127, 0.8491, 0.7966], ["O", 0.6482, 0.8042, 0.6411], ["Ti", 0.842, 0.0163, 0.9419], ["Ga", 0.4556, 0.3938, 0.8949], ["Ti", 0.6613, 0.6527, 0.6648], ["O", 0.4225, 0.777, 0.8546], ["O", 0.5626, 0.1249, 0.6925], ["Ti", 0.2058, 0.4804, 0.7757], ["O", 0.6694, 0.6928, 0.8527], ["N", 0.7445, 0.2441, 0.8006], ["Ti", 0.6753, 0.8397, 0.7232], ["O", 0.1774, 0.8696, 0.6409], ["O", 0.4846, 0.5062, 0.9642], ["O", 0.8343, 0.1617, 0.6413], ["O", 0.2607, 0.5024, 0.6955], ["O", 0.5454, 0.4754, 0.692], ["Ga", 0.9255, 0.5573, 0.8797], ["O", 0.6339, 0.5634, 0.909], ["Ti", 0.4788, 0.8194, 0.6641], ["O", 0.751, 0.4432, 0.7268], ["O", 0.366, 0.3648, 0.7407], ["O", 0.4188, 0.4314, 0.8585], ["Ti", 0.0448, 0.6533, 0.7812]]}, "definitions": "The barrier for holes is the channel's valence edge less the insulator's, and that for electrons is the insulator's conduction edge less the channel's. By our own rule, the glass's valence edge passes over one filled level for every 20 anions, which in oxides usually puts it 0.2 to 0.7 eV under the highest, and with nitrogen can put it further. Its conduction edge passes over up to as many empty levels that are spread over fewer than ten atoms.", "run_times": ["r²SCAN and HSE06 on the channel's crystal (8 atoms): 8 s on 16 vCPUs (Intel Xeon).", "melt, quench and vibrations of the glass with PET-MAD, 6 runs (110 atoms): 1,100 to 2,588 s each on 4 vCPUs (AMD EPYC, Intel Xeon).", "r²SCAN relaxation of the glass in the DFT code, 6 runs (110 atoms): 147 to 599 s each on 16 vCPUs (Intel Xeon).", "levels of the glass in the DFT code, once with HSE06 and twice with dielectric-dependent PBE0, 6 runs (110 atoms): 507 to 855 s each on 16 vCPUs (Intel Xeon).", "melt and quench of the insulator on the channel with PET-MAD, 10 runs (286 atoms): 1,445 to 2,382 s each on 16 vCPUs (AMD EPYC).", "r²SCAN relaxation of the stack in the DFT code, 10 runs (382 atoms): 236 to 511 s each on 16 vCPUs (Intel Xeon)."]}